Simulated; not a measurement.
{"material": "amorphous Mg₁O₀.₆₁N₀.₂₆ on Si₃Ge", "family": "amorphous insulators on silicon, germanium and other cubic channels", "design": {"channel": "Si3Ge", "host": "Mg", "guest": null, "share": 0.4, "nitrogen": 0.3}, "what": "one periodic stack of amorphous Mg₁O₀.₆₁N₀.₂₆ and Si₃Ge(001), with two interfaces", "formula": "Mg85Ge24N26O62Si64", "method": "A stack is periodic, with two abrupt interfaces on Si₃Ge(001), and has no native oxide, interlayer, hydrogen or fixed charge. The insulator has just enough extra anions to take the electrons of the faces' cut bonds. The channel is an unstrained, ordered cell of eight atoms, and not a random alloy. The insulator was melted and quenched between the faces by the learned potential PET-MAD, with every mass set to 25 u, under restraints that keep the channel whole, its back bonds free of anions, the anions apart and the film unpolarised. Then r²SCAN relaxed it for up to about eight steps at one k-point, with the channel's inner planes held, and lined up the two sides by the potentials at their atoms. The insulator's edges are medians over 6 cells of the glass alone, which PET-MAD quenched and r²SCAN relaxed. They are from PBE0 with 1/ε∞ of exact exchange, in one snapshot of PET-MAD's zero-point and 300 K vibrations. The channel's edges are HSE06's at r²SCAN's lattice, with the valence edge raised as spin–orbit coupling raises r²SCAN's. The code is our DFT code, but for the channel's lattice and spin–orbit shift and the glass's ε∞, which are VASP's.", "check_against_measurements": {"summary": "This method failed its check, against internal photoemission from one group on 12 channels and photoemission from seven groups on silicon. Between channels, a change in the insulator's conduction edge over the channel's valence edge was 0.68 eV off (root mean square), where 0.5 was allowed and predicting no change gives 0.70. A change of insulator was 0.69 eV off for electrons, against 0.64, and 0.87 for holes, against 0.92. Without silica, both were about twice as far off as predicting no change. Against internal photoemission, the conduction edges of insulators other than silica lay 0.5 eV too low on silicon, on average, and 0.5 eV too high on germanium. Barriers for holes were 0.7 eV too high on average, and Al₂O₃'s and HfO₂'s on silicon 0.9 to 2.3 eV too high. Nine of the alloy channels weren't compared, SiGe among them. The channel's gap, which the barrier for electrons subtracts, is unchecked, as are the density, the permittivity and the bonds.", "properties": {}}, "caveats": ["The potential feels no long-range field, and it sets where the ions near the interface end up, and so the interface's dipole. Melting eight pairs again in r²SCAN moved their mean barriers by up to 0.7 eV, and the standard errors leave that out.", "A stack has a gap if r²SCAN gives it over 0.3 eV at its one k-point. The others are averaged in, and the mean is unsound if they are the majority.", "By our own rule, a cell is partly crystallised if its cations' strongest Bragg peak is over half a perfect crystal's. Glassy ones have 0.15 to 0.4 of it, and some lie between.", "The hybrid's gaps of these glasses can miss those of real films by about 2 eV either way. Silica's is 9.9 eV against a measured 8.9 (Afanas'ev and Stesmans, 2000)."], "against_photoemission": "This very pair wasn't compared. In the check's MgO on Si, the insulator's conduction edge over the channel's valence edge is 0.80 eV below one group's measured value, and the barrier for holes is 0.31 eV above what follows from that group's gap of the insulator. Nitrogen moves the valence edge, and this design may miss by another amount.", "this_stack": {"electron_barrier_ev": 0.808, "hole_barrier_ev": 1.531, "r2scan_gap_at_one_k_point_ev": 0.019}, "mean_of_all_stacks": {"electron_barrier_ev": 0.567, "hole_barrier_ev": 1.772, "percent_with_a_gap": 60.0}, "partly_crystallised": false, "strongest_bragg_peak_of_the_cations": 0.169, "mean_atom_of_the_channel_faces": {"bonds_to_insulator_anions": 1.75, "bonds_to_insulator_cations": 0.125, "bonds_along_the_face": 0.25, "share_with_under_four_bonds": 0.062}, "largest_force_left_ev_angstrom": 0.382, "quench_ps": 13.8, "structure_from_learned_potential": {"lattice_angstrom": [[10.99, 0.0, 0.0], [0.0, 10.99, 0.0], [0.0, 0.0, 33.919]], "sites_fractional": [["Si", 0.9988, 0.0529, 0.4126], ["Si", 0.235, 0.235, 0.4134], ["Si", 0.0515, 0.5551, 0.4053], ["Si", 0.2098, 0.7174, 0.4038], ["Si", 0.5237, 0.0439, 0.4069], ["Si", 0.7359, 0.2402, 0.4002], ["Si", 0.5371, 0.5085, 0.4047], ["Si", 0.7409, 0.7327, 0.4002], ["Ge", 0.1337, 0.3826, 0.369], ["Si", 0.3712, 0.1332, 0.367], ["Ge", 0.1128, 0.8871, 0.3714], ["Si", 0.3766, 0.6251, 0.3681], ["Ge", 0.6271, 0.3745, 0.3597], ["Si", 0.8774, 0.1338, 0.362], ["Ge", 0.6215, 0.8838, 0.3672], ["Si", 0.8903, 0.63, 0.3642], ["Si", 0.0057, 0.2586, 0.3249], ["Ge", 0.2503, 0.0002, 0.3264], ["Si", 0.0042, 0.7595, 0.3243], ["Ge", 0.2564, 0.5025, 0.3246], ["Si", 0.4939, 0.2491, 0.3234], ["Ge", 0.7528, 0.001, 0.3239], ["Si", 0.4985, 0.7521, 0.3258], ["Ge", 0.7595, 0.5051, 0.323], ["Si", 0.1236, 0.1264, 0.2835], ["Si", 0.3764, 0.3736, 0.2835], ["Si", 0.1236, 0.6264, 0.2835], ["Si", 0.3764, 0.8736, 0.2835], ["Si", 0.6236, 0.1264, 0.2835], ["Si", 0.8764, 0.3736, 0.2835], ["Si", 0.6236, 0.6264, 0.2835], ["Si", 0.8764, 0.8736, 0.2835], ["Si", 0.9986, 0.0014, 0.2439], ["Si", 0.2514, 0.2486, 0.2439], ["Si", 0.9986, 0.5014, 0.2439], ["Si", 0.2514, 0.7486, 0.2439], ["Si", 0.4986, 0.0014, 0.2439], ["Si", 0.7514, 0.2486, 0.2439], ["Si", 0.4986, 0.5014, 0.2439], ["Si", 0.7514, 0.7486, 0.2439], ["Ge", 0.1236, 0.3736, 0.2034], ["Si", 0.3764, 0.1264, 0.2034], ["Ge", 0.1236, 0.8736, 0.2034], ["Si", 0.3764, 0.6264, 0.2034], ["Ge", 0.6236, 0.3736, 0.2034], ["Si", 0.8764, 0.1264, 0.2034], ["Ge", 0.6236, 0.8736, 0.2034], ["Si", 0.8764, 0.6264, 0.2034], ["Si", 0.9986, 0.2486, 0.162], ["Ge", 0.2514, 0.0014, 0.162], ["Si", 0.9986, 0.7486, 0.162], ["Ge", 0.2514, 0.5014, 0.162], ["Si", 0.4986, 0.2486, 0.162], ["Ge", 0.7514, 0.0014, 0.162], ["Si", 0.4986, 0.7486, 0.162], ["Ge", 0.7514, 0.5014, 0.162], ["Si", 0.1236, 0.1264, 0.1215], ["Si", 0.3764, 0.3736, 0.1215], ["Si", 0.1236, 0.6264, 0.1215], ["Si", 0.3764, 0.8736, 0.1215], ["Si", 0.6236, 0.1264, 0.1215], ["Si", 0.8764, 0.3736, 0.1215], ["Si", 0.6236, 0.6264, 0.1215], ["Si", 0.8764, 0.8736, 0.1215], ["Si", 0.0011, 0.9972, 0.0817], ["Si", 0.255, 0.2508, 0.08], ["Si", 0.0035, 0.5004, 0.0807], ["Si", 0.2532, 0.7512, 0.081], ["Si", 0.5001, 0.9948, 0.0799], ["Si", 0.7513, 0.2501, 0.0829], ["Si", 0.5033, 0.4935, 0.082], ["Si", 0.7542, 0.7533, 0.0789], ["Ge", 0.1263, 0.3751, 0.0378], ["Si", 0.3801, 0.1246, 0.0392], ["Ge", 0.1124, 0.8605, 0.0395], ["Si", 0.3922, 0.6288, 0.0435], ["Ge", 0.62, 0.3576, 0.0384], ["Si", 0.8755, 0.128, 0.044], ["Ge", 0.6275, 0.8748, 0.0347], ["Si", 0.9011, 0.6406, 0.0392], ["Si", 0.006, 0.2331, 0.9999], ["Ge", 0.2175, 0.0226, 0.0009], ["Si", 0.0232, 0.6952, 0.9798], ["Ge", 0.257, 0.5233, 0.9991], ["Si", 0.5442, 0.185, 0.9955], ["Ge", 0.7249, 0.0487, 0.9981], ["Si", 0.5317, 0.7119, 0.9959], ["Ge", 0.735, 0.5276, 0.0118], ["O", 0.7235, 0.2725, 0.7696], ["Mg", 0.7491, 0.3834, 0.4871], ["N", 0.0637, 0.7073, 0.7104], ["Mg", 0.1636, 0.9196, 0.8024], ["Mg", 0.4033, 0.844, 0.8578], ["O", 0.4568, 0.9967, 0.447], ["N", 0.2875, 0.3915, 0.5882], ["Mg", 0.9068, 0.6674, 0.7431], ["Mg", 0.1171, 0.0599, 0.5588], ["Mg", 0.5155, 0.254, 0.4634], ["O", 0.5717, 0.3592, 0.5904], ["Mg", 0.8707, 0.8588, 0.4793], ["Mg", 0.5399, 0.7435, 0.6022], ["O", 0.4274, 0.4106, 0.7559], ["O", 0.9965, 0.7624, 0.5063], ["Mg", 0.5569, 0.4673, 0.6399], ["Mg", 0.9076, 0.3158, 0.8498], ["Mg", 0.5561, 0.7585, 0.6929], ["Mg", 0.4523, 0.4556, 0.5609], ["Mg", 0.6176, 0.2091, 0.5551], ["Mg", 0.8437, 0.5763, 0.8428], ["Mg", 0.9142, 0.0512, 0.8507], ["Mg", 0.963, 0.4441, 0.9227], ["O", 0.7369, 0.9462, 0.5079], ["O", 0.0207, 0.5634, 0.5631], ["Mg", 0.3896, 0.3189, 0.932], ["Mg", 0.9736, 0.2945, 0.5497], ["Mg", 0.7385, 0.092, 0.4735], ["Mg", 0.2907, 0.4614, 0.7887], ["O", 0.1727, 0.6597, 0.9778], ["N", 0.3363, 0.1862, 0.7136], ["O", 0.8709, 0.5028, 0.7254], ["Mg", 0.9483, 0.5601, 0.5061], ["Mg", 0.1981, 0.6657, 0.7486], ["O", 0.2253, 0.9836, 0.5162], ["Mg", 0.3732, 0.2297, 0.7712], ["N", 0.7837, 0.0477, 0.9484], ["O", 0.0009, 0.0764, 0.9007], ["O", 0.7178, 0.7855, 0.5769], ["Mg", 0.5756, 0.0109, 0.6201], ["O", 0.9545, 0.5966, 0.9517], ["Mg", 0.1918, 0.1296, 0.4829], ["Mg", 0.4161, 0.2573, 0.5999], ["N", 0.8409, 0.7135, 0.7947], ["N", 0.5323, 0.4542, 0.4513], ["N", 0.2514, 0.6749, 0.6219], ["Mg", 0.792, 0.9886, 0.6883], ["N", 0.9281, 0.9039, 0.6558], ["Mg", 0.7812, 0.2724, 0.7159], ["O", 0.9767, 0.2648, 0.7324], ["Mg", 0.1284, 0.1862, 0.9223], ["O", 0.744, 0.9887, 0.8284], ["Mg", 0.7057, 0.6131, 0.5589], ["O", 0.328, 0.4715, 0.9543], ["Mg", 0.4227, 0.8312, 0.4515], ["O", 0.0263, 0.646, 0.8672], ["O", 0.6578, 0.2357, 0.5004], ["O", 0.34, 0.5105, 0.8411], ["N", 0.3765, 0.7194, 0.7244], ["Mg", 0.3637, 0.3252, 0.8483], ["Mg", 0.6444, 0.105, 0.9085], ["Mg", 0.9796, 0.1083, 0.7621], ["N", 0.3436, 0.9515, 0.8077], ["N", 0.1418, 0.7698, 0.6148], ["O", 0.6442, 0.8937, 0.6636], ["O", 0.9427, 0.4419, 0.8115], ["Mg", 0.6705, 0.3878, 0.8706], ["O", 0.6322, 0.6274, 0.4084], ["O", 0.4685, 0.1461, 0.6398], ["O", 0.2303, 0.2998, 0.805], ["O", 0.3141, 0.7252, 0.892], ["Mg", 0.1676, 0.8148, 0.497], ["O", 0.9183, 0.371, 0.5043], ["O", 0.602, 0.6447, 0.6458], ["O", 0.0398, 0.3169, 0.8902], ["Mg", 0.7983, 0.9582, 0.562], ["Mg", 0.0441, 0.5071, 0.7065], ["O", 0.6334, 0.6356, 0.7274], ["N", 0.7574, 0.2184, 0.8724], ["Mg", 0.3102, 0.0936, 0.6589], ["O", 0.5262, 0.6142, 0.5617], ["O", 0.5298, 0.7486, 0.8234], ["N", 0.1001, 0.1617, 0.4307], ["O", 0.0098, 0.8169, 0.9517], ["Mg", 0.1395, 0.2231, 0.8489], ["Mg", 0.5981, 0.8531, 0.531], ["O", 0.4399, 0.737, 0.9594], ["Mg", 0.3832, 0.0265, 0.5428], ["O", 0.5459, 0.5092, 0.8967], ["O", 0.8668, 0.6148, 0.6409], ["Mg", 0.3518, 0.4456, 0.4617], ["Mg", 0.5759, 0.365, 0.7859], ["Mg", 0.7375, 0.2609, 0.6301], ["Mg", 0.4667, 0.5467, 0.7204], ["O", 0.5064, 0.9804, 0.8834], ["Mg", 0.4066, 0.6563, 0.5197], ["O", 0.4039, 0.4423, 0.673], ["Mg", 0.2655, 0.4959, 0.6396], ["N", 0.4984, 0.2312, 0.8185], ["O", 0.9098, 0.0106, 0.449], ["Mg", 0.2988, 0.8084, 0.5833], ["Mg", 0.513, 0.5727, 0.8426], ["Mg", 0.9698, 0.4795, 0.616], ["O", 0.9768, 0.9633, 0.5732], ["O", 0.9969, 0.9164, 0.8232], ["Mg", 0.9282, 0.7222, 0.9072], ["Mg", 0.493, 0.2684, 0.6866], ["N", 0.3114, 0.2667, 0.457], ["O", 0.5226, 0.7481, 0.4886], ["Mg", 0.3902, 0.0669, 0.9226], ["Mg", 0.9654, 0.988, 0.9487], ["Mg", 0.0258, 0.758, 0.5649], ["N", 0.9491, 0.2849, 0.6082], ["N", 0.6638, 0.3653, 0.6764], ["O", 0.7573, 0.558, 0.5078], ["Mg", 0.0179, 0.8986, 0.7144], ["Mg", 0.6476, 0.6322, 0.4693], ["O", 0.9376, 0.3058, 0.964], ["O", 0.2498, 0.718, 0.5363], ["O", 0.1871, 0.103, 0.6126], ["Mg", 0.0018, 0.7279, 0.6548], ["O", 0.2593, 0.7638, 0.4483], ["Mg", 0.9859, 0.269, 0.6741], ["Mg", 0.8706, 0.1974, 0.9202], ["Mg", 0.2777, 0.3125, 0.5319], ["O", 0.3348, 0.4876, 0.516], ["Mg", 0.145, 0.2861, 0.6131], ["N", 0.4647, 0.8972, 0.5754], ["Mg", 0.6963, 0.5943, 0.9186], ["N", 0.7192, 0.1007, 0.5921], ["Mg", 0.2053, 0.634, 0.8555], ["O", 0.8663, 0.9769, 0.7405], ["O", 0.1704, 0.478, 0.7477], ["O", 0.2346, 0.9438, 0.678], ["N", 0.6432, 0.6161, 0.9786], ["O", 0.7602, 0.7322, 0.8876], ["Mg", 0.4258, 0.081, 0.8401], ["Mg", 0.9845, 0.3292, 0.4533], ["Mg", 0.7696, 0.7798, 0.6357], ["O", 0.8142, 0.3074, 0.4351], ["Mg", 0.7403, 0.539, 0.687], ["O", 0.1256, 0.2159, 0.5301], ["Mg", 0.4141, 0.5976, 0.9221], ["O", 0.1843, 0.7234, 0.8029], ["Mg", 0.2553, 0.7652, 0.6778], ["Mg", 0.2694, 0.0205, 0.7312], ["O", 0.9947, 0.1852, 0.8159], ["Mg", 0.008, 0.7412, 0.8202], ["Mg", 0.2048, 0.5607, 0.5639], ["O", 0.1138, 0.9937, 0.7522], ["Mg", 0.2725, 0.7921, 0.9453], ["O", 0.7759, 0.7542, 0.4457], ["Mg", 0.1058, 0.9451, 0.6344], ["Mg", 0.6674, 0.8515, 0.8567], ["O", 0.2818, 0.9653, 0.955], ["Mg", 0.6826, 0.1619, 0.8183], ["N", 0.1174, 0.4031, 0.6627], ["N", 0.5121, 0.1917, 0.9473], ["Mg", 0.0585, 0.3459, 0.7793], ["N", 0.6312, 0.1455, 0.4232], ["O", 0.4242, 0.1975, 0.5439], ["N", 0.6647, 0.4984, 0.8157], ["O", 0.0224, 0.5093, 0.4502], ["Mg", 0.2592, 0.3598, 0.707], ["Mg", 0.4065, 0.8013, 0.7792], ["O", 0.813, 0.4769, 0.893], ["Mg", 0.8064, 0.4346, 0.7769], ["Mg", 0.8411, 0.8969, 0.7907], ["Mg", 0.6673, 0.6592, 0.7848], ["Mg", 0.8929, 0.0846, 0.6193], ["N", 0.0969, 0.122, 0.9792], ["N", 0.2942, 0.2069, 0.8912], ["O", 0.8328, 0.1596, 0.6719]]}, "structure_after_r2scan": {"lattice_angstrom": [[10.99, 0.0, 0.0], [0.0, 10.99, 0.0], [0.0, 0.0, 33.919]], "sites_fractional": [["Si", 0.9957, 0.0419, 0.4139], ["Si", 0.2327, 0.2257, 0.4142], ["Si", 0.0484, 0.5487, 0.4056], ["Si", 0.2046, 0.711, 0.4063], ["Si", 0.5198, 0.0325, 0.4067], ["Si", 0.7298, 0.2299, 0.4012], ["Si", 0.5354, 0.5033, 0.4072], ["Si", 0.7373, 0.7257, 0.4032], ["Ge", 0.132, 0.3767, 0.3693], ["Si", 0.3699, 0.1285, 0.3668], ["Ge", 0.1116, 0.8813, 0.372], ["Si", 0.3746, 0.6218, 0.3699], ["Ge", 0.624, 0.3709, 0.3609], ["Si", 0.8752, 0.1271, 0.3632], ["Ge", 0.6228, 0.877, 0.3675], ["Si", 0.8863, 0.627, 0.3652], ["Si", 0.0022, 0.2539, 0.3254], ["Ge", 0.2476, 0.9978, 0.3264], ["Si", 0.0007, 0.756, 0.3246], ["Ge", 0.2544, 0.5006, 0.3249], ["Si", 0.4923, 0.247, 0.3235], ["Ge", 0.7509, 0.9985, 0.3239], ["Si", 0.4968, 0.7487, 0.3264], ["Ge", 0.7566, 0.5027, 0.3237], ["Si", 0.1236, 0.1264, 0.2835], ["Si", 0.3764, 0.3736, 0.2835], ["Si", 0.1236, 0.6264, 0.2835], ["Si", 0.3764, 0.8736, 0.2835], ["Si", 0.6236, 0.1264, 0.2835], ["Si", 0.8764, 0.3736, 0.2835], ["Si", 0.6236, 0.6264, 0.2835], ["Si", 0.8764, 0.8736, 0.2835], ["Si", 0.9986, 0.0014, 0.2439], ["Si", 0.2514, 0.2486, 0.2439], ["Si", 0.9986, 0.5014, 0.2439], ["Si", 0.2514, 0.7486, 0.2439], ["Si", 0.4986, 0.0014, 0.2439], ["Si", 0.7514, 0.2486, 0.2439], ["Si", 0.4986, 0.5014, 0.2439], ["Si", 0.7514, 0.7486, 0.2439], ["Ge", 0.1236, 0.3736, 0.2034], ["Si", 0.3764, 0.1264, 0.2034], ["Ge", 0.1236, 0.8736, 0.2034], ["Si", 0.3764, 0.6264, 0.2034], ["Ge", 0.6236, 0.3736, 0.2034], ["Si", 0.8764, 0.1264, 0.2034], ["Ge", 0.6236, 0.8736, 0.2034], ["Si", 0.8764, 0.6264, 0.2034], ["Si", 0.9986, 0.2486, 0.162], ["Ge", 0.2514, 0.0014, 0.162], ["Si", 0.9986, 0.7486, 0.162], ["Ge", 0.2514, 0.5014, 0.162], ["Si", 0.4986, 0.2486, 0.162], ["Ge", 0.7514, 0.0014, 0.162], ["Si", 0.4986, 0.7486, 0.162], ["Ge", 0.7514, 0.5014, 0.162], ["Si", 0.1236, 0.1264, 0.1215], ["Si", 0.3764, 0.3736, 0.1215], ["Si", 0.1236, 0.6264, 0.1215], ["Si", 0.3764, 0.8736, 0.1215], ["Si", 0.6236, 0.1264, 0.1215], ["Si", 0.8764, 0.3736, 0.1215], ["Si", 0.6236, 0.6264, 0.1215], ["Si", 0.8764, 0.8736, 0.1215], ["Si", 0.9964, 0.0, 0.0824], ["Si", 0.2522, 0.2508, 0.0802], ["Si", 0.001, 0.5012, 0.0814], ["Si", 0.2524, 0.7488, 0.0818], ["Si", 0.4972, 0.9944, 0.0799], ["Si", 0.7495, 0.2508, 0.083], ["Si", 0.5034, 0.4931, 0.0816], ["Si", 0.7499, 0.7564, 0.0792], ["Ge", 0.1157, 0.3691, 0.0388], ["Si", 0.3737, 0.1215, 0.0397], ["Ge", 0.1122, 0.8638, 0.0425], ["Si", 0.3832, 0.6227, 0.0438], ["Ge", 0.6167, 0.353, 0.0377], ["Si", 0.8684, 0.125, 0.0441], ["Ge", 0.6182, 0.8709, 0.0341], ["Si", 0.8961, 0.6426, 0.0413], ["Si", 0.9973, 0.2274, 0.0004], ["Ge", 0.2099, 0.0202, 0.0015], ["Si", 0.0053, 0.6824, 0.9803], ["Ge", 0.2437, 0.5134, 0.002], ["Si", 0.5379, 0.1791, 0.9959], ["Ge", 0.7199, 0.0427, 0.9989], ["Si", 0.5177, 0.7056, 0.9963], ["Ge", 0.728, 0.5291, 0.0135], ["O", 0.697, 0.2554, 0.7712], ["Mg", 0.7367, 0.3734, 0.4885], ["N", 0.0267, 0.681, 0.7124], ["Mg", 0.1291, 0.9021, 0.8043], ["Mg", 0.3708, 0.8273, 0.862], ["O", 0.4494, 0.9803, 0.4452], ["N", 0.2825, 0.3828, 0.5905], ["Mg", 0.8697, 0.6479, 0.7446], ["Mg", 0.0939, 0.0748, 0.5617], ["Mg", 0.5099, 0.2423, 0.4635], ["O", 0.5533, 0.3322, 0.5958], ["Mg", 0.8639, 0.8491, 0.4838], ["Mg", 0.5194, 0.7252, 0.6059], ["O", 0.3934, 0.389, 0.7575], ["O", 0.9827, 0.7431, 0.5119], ["Mg", 0.5238, 0.4488, 0.6429], ["Mg", 0.8834, 0.297, 0.8482], ["Mg", 0.5216, 0.7432, 0.6965], ["Mg", 0.4503, 0.4344, 0.5634], ["Mg", 0.5991, 0.1911, 0.5554], ["Mg", 0.8107, 0.5586, 0.8444], ["Mg", 0.8829, 0.0363, 0.8522], ["Mg", 0.9445, 0.4412, 0.9191], ["O", 0.7322, 0.9369, 0.5125], ["O", 0.026, 0.5135, 0.559], ["Mg", 0.3902, 0.3188, 0.9303], ["Mg", 0.9922, 0.3211, 0.5475], ["Mg", 0.7314, 0.0813, 0.4765], ["Mg", 0.2563, 0.4382, 0.7909], ["O", 0.1548, 0.6499, 0.9809], ["N", 0.2962, 0.1701, 0.7134], ["O", 0.8311, 0.4858, 0.7256], ["Mg", 0.9344, 0.5456, 0.5035], ["Mg", 0.1618, 0.6469, 0.7508], ["O", 0.1998, 0.9734, 0.5211], ["Mg", 0.3371, 0.2043, 0.7729], ["N", 0.7772, 0.04, 0.9488], ["O", 0.9927, 0.0727, 0.8991], ["O", 0.6918, 0.7787, 0.581], ["Mg", 0.5489, 0.9833, 0.6212], ["O", 0.9345, 0.5846, 0.9529], ["Mg", 0.1879, 0.1147, 0.4837], ["Mg", 0.3913, 0.2321, 0.6016], ["N", 0.807, 0.6948, 0.7966], ["N", 0.5316, 0.4453, 0.4533], ["N", 0.2245, 0.6642, 0.6265], ["Mg", 0.7633, 0.9728, 0.6856], ["N", 0.8851, 0.8567, 0.6607], ["Mg", 0.7529, 0.2552, 0.7165], ["O", 0.9513, 0.2475, 0.731], ["Mg", 0.1129, 0.1952, 0.9243], ["O", 0.7112, 0.971, 0.8304], ["Mg", 0.71, 0.6002, 0.5687], ["O", 0.3076, 0.4577, 0.9571], ["Mg", 0.413, 0.8174, 0.4542], ["O", 0.9923, 0.6257, 0.8701], ["O", 0.6474, 0.2246, 0.5017], ["O", 0.3071, 0.4906, 0.8428], ["N", 0.3358, 0.7097, 0.7273], ["Mg", 0.3317, 0.3042, 0.8492], ["Mg", 0.6316, 0.0895, 0.9096], ["Mg", 0.9441, 0.0897, 0.7612], ["N", 0.3058, 0.9322, 0.8151], ["N", 0.1087, 0.7439, 0.6165], ["O", 0.6075, 0.8733, 0.6652], ["O", 0.9121, 0.4263, 0.8113], ["Mg", 0.6459, 0.3672, 0.8718], ["O", 0.627, 0.6238, 0.4118], ["O", 0.4633, 0.1345, 0.6449], ["O", 0.1988, 0.2748, 0.8069], ["O", 0.2818, 0.7071, 0.8954], ["Mg", 0.1544, 0.8027, 0.5024], ["O", 0.9061, 0.3617, 0.5025], ["O", 0.5832, 0.6238, 0.6512], ["O", 0.0164, 0.3088, 0.888], ["Mg", 0.7858, 0.9394, 0.5694], ["Mg", 0.0088, 0.4839, 0.7098], ["O", 0.5871, 0.6179, 0.7332], ["N", 0.7383, 0.2004, 0.8723], ["Mg", 0.2973, 0.072, 0.6573], ["O", 0.5204, 0.5929, 0.5669], ["O", 0.4953, 0.7288, 0.8274], ["N", 0.0987, 0.1504, 0.4304], ["O", 0.9928, 0.8066, 0.9534], ["Mg", 0.1088, 0.188, 0.8507], ["Mg", 0.5825, 0.8518, 0.5359], ["O", 0.4243, 0.7253, 0.9596], ["Mg", 0.3426, 0.0219, 0.5564], ["O", 0.5105, 0.4814, 0.9007], ["O", 0.846, 0.5954, 0.6225], ["Mg", 0.3506, 0.4363, 0.4628], ["Mg", 0.5438, 0.3448, 0.7871], ["Mg", 0.6426, 0.2177, 0.6382], ["Mg", 0.4215, 0.5347, 0.7245], ["O", 0.486, 0.9621, 0.8862], ["Mg", 0.4028, 0.646, 0.5255], ["O", 0.3688, 0.4318, 0.6772], ["Mg", 0.2409, 0.4883, 0.6418], ["N", 0.4682, 0.2092, 0.8188], ["O", 0.9101, 0.9981, 0.4512], ["Mg", 0.2714, 0.7923, 0.5875], ["Mg", 0.4789, 0.5501, 0.8453], ["Mg", 0.9574, 0.4522, 0.6155], ["O", 0.9583, 0.9868, 0.5845], ["O", 0.9627, 0.8975, 0.8259], ["Mg", 0.8969, 0.7118, 0.9093], ["Mg", 0.4526, 0.2641, 0.6945], ["N", 0.31, 0.2568, 0.4574], ["O", 0.5129, 0.7407, 0.493], ["Mg", 0.3746, 0.061, 0.925], ["Mg", 0.961, 0.9826, 0.9481], ["Mg", 0.0174, 0.6941, 0.5669], ["N", 0.9638, 0.2664, 0.6035], ["N", 0.6191, 0.3446, 0.6832], ["O", 0.748, 0.5493, 0.5135], ["Mg", 0.9726, 0.8688, 0.716], ["Mg", 0.6427, 0.628, 0.4745], ["O", 0.9351, 0.297, 0.9628], ["O", 0.2368, 0.697, 0.5399], ["O", 0.2304, 0.1113, 0.6028], ["Mg", 0.9687, 0.692, 0.6552], ["O", 0.2461, 0.755, 0.4518], ["Mg", 0.9617, 0.252, 0.6721], ["Mg", 0.857, 0.1915, 0.9199], ["Mg", 0.2781, 0.2972, 0.5312], ["O", 0.335, 0.4734, 0.5176], ["Mg", 0.1448, 0.2779, 0.6149], ["N", 0.4375, 0.8787, 0.5801], ["Mg", 0.6659, 0.5766, 0.9204], ["N", 0.6847, 0.0801, 0.5939], ["Mg", 0.1742, 0.6165, 0.8575], ["O", 0.8271, 0.9629, 0.741], ["O", 0.1367, 0.4567, 0.7501], ["O", 0.1879, 0.9364, 0.6729], ["N", 0.6308, 0.6107, 0.9805], ["O", 0.7275, 0.7178, 0.8905], ["Mg", 0.3995, 0.0615, 0.8431], ["Mg", 0.9772, 0.3175, 0.453], ["Mg", 0.74, 0.7573, 0.639], ["O", 0.8063, 0.2978, 0.4359], ["Mg", 0.6821, 0.514, 0.696], ["O", 0.1221, 0.2162, 0.5262], ["Mg", 0.384, 0.5847, 0.9244], ["O", 0.1496, 0.7051, 0.8051], ["Mg", 0.2167, 0.7558, 0.6803], ["Mg", 0.2139, 0.0116, 0.7259], ["O", 0.9651, 0.1652, 0.8149], ["Mg", 0.9745, 0.7223, 0.8224], ["Mg", 0.2071, 0.5302, 0.5615], ["O", 0.0742, 0.966, 0.7527], ["Mg", 0.2534, 0.7822, 0.9483], ["O", 0.7746, 0.7441, 0.4489], ["Mg", 0.0404, 0.9137, 0.6324], ["Mg", 0.6315, 0.8381, 0.8599], ["O", 0.2712, 0.9543, 0.9571], ["Mg", 0.6537, 0.1435, 0.8188], ["N", 0.0886, 0.3958, 0.6634], ["N", 0.5039, 0.1829, 0.9477], ["Mg", 0.0282, 0.3222, 0.7808], ["N", 0.6264, 0.1336, 0.4238], ["O", 0.4146, 0.1817, 0.5445], ["N", 0.6319, 0.4784, 0.8188], ["O", 0.0176, 0.5009, 0.4502], ["Mg", 0.2199, 0.3447, 0.7081], ["Mg", 0.3659, 0.7879, 0.783], ["O", 0.7825, 0.4622, 0.8953], ["Mg", 0.7723, 0.4185, 0.7787], ["Mg", 0.8068, 0.88, 0.7922], ["Mg", 0.6304, 0.6435, 0.7893], ["Mg", 0.8564, 0.1231, 0.6108], ["N", 0.0874, 0.1151, 0.9801], ["N", 0.2777, 0.1961, 0.8944], ["O", 0.8035, 0.1499, 0.669]]}, "definitions": "The barrier for holes is the channel's valence edge less the insulator's, and that for electrons is the insulator's conduction edge less the channel's. By our own rule, the glass's valence edge passes over one filled level for every 20 anions, which in oxides usually puts it 0.2 to 0.7 eV under the highest, and with nitrogen can put it further. Its conduction edge passes over up to as many empty levels that are spread over fewer than ten atoms.", "run_times": ["r²SCAN and HSE06 on the channel's crystal in our DFT code (8 atoms): 120 s on 16 vCPUs (Intel Xeon).", "melt, quench and vibrations of the glass with PET-MAD, 6 runs (140 atoms): 3,152 to 3,461 s each on 4 vCPUs (AMD EPYC).", "r²SCAN relaxation of the glass in our DFT code, 6 runs (140 atoms): 93 to 361 s each on 16 vCPUs (AMD EPYC).", "levels of the glass in our DFT code, once with HSE06 and twice with dielectric-dependent PBE0, 6 runs (140 atoms): 344 to 725 s each on 16 vCPUs (AMD EPYC, Intel Xeon).", "melt and quench of the insulator on the channel with PET-MAD, 10 runs (261 atoms): 806 to 1,493 s each on 16 vCPUs (AMD EPYC, Intel Xeon).", "r²SCAN relaxation of the stack in our DFT code, 10 runs (261 atoms): 127 to 696 s each on 16 vCPUs (AMD EPYC, Intel Xeon)."]}